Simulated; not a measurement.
{"formula": "Sc3RuIn", "space_group": "Fmmm", "property": "plasma frequency and Fermi velocity", "method": {"name": "r²SCAN", "program": "The DFT code and BoltzTraP2 26.3.1", "known_error": "In our tests on 28 metals, its plasma frequencies missed the measured ones by 13% in the median and were mostly too high, most of all in the magnets Fe and FeSn, at 1.7 and 2.6 times the measured."}, "notes": ["BoltzTraP2 interpolated the bands from 1066 irreducible k-points. The sums over the Fermi surface are at 300 K, without spin–orbit coupling. The plasma frequency is Drude's, unscreened. All electrons are taken to have one mean free path λ, which isn't calculated. Correlations that make electrons heavier are left out."], "structure": {"cell": {"a": 6.188, "b": 8.962, "c": 15.355}, "sites": [["Sc", "8i", 0, 0, 0.2019], ["Sc", "16m", 0, 0.194, 0.3871], ["Ru", "8f", 0.25, 0.25, 0.25], ["In", "8g", 0.2171, 0, 0]], "relaxed_in": "r²SCAN", "starting_structure": "a calculated one from the Alexandria database"}, "values": {"plasma_frequency_eV": 2.52, "rms_fermi_velocity_1e5_m_per_s": 3.06, "resistivity_times_mean_free_path_1e-16_ohm_m2": 25.0, "lowest_plasma_frequency_eV": 2.34, "highest_plasma_frequency_eV": 2.68, "resistivity_times_mean_free_path_along_best_axis_1e-16_ohm_m2": 23.5, "resistivity_times_mean_free_path_along_worst_axis_1e-16_ohm_m2": 28.8}, "ground_state": {"method": "r²SCAN", "program": "dft", "energy_above_hull_meV_per_atom": 88, "magnetic_order": "none"}, "notes_on_the_results": {"notes": ["The plasma frequency is 2.68 eV along a, 2.54 along b and 2.34 along c, with a root mean square of 2.52. On their own k-mesh, these sums have 0.55 states per eV and atom at the Fermi level.", "The resistivity times λ is 23.5 × 10⁻¹⁶ Ω m² along b, 23.5 along a and 28.8 along c, with a harmonic mean of 25.0."]}, "run_times": {"this_property": ["r²SCAN single point with band energies, 7 runs (10 atoms, 245 k-points): from 8 s (bands at 70 k-points) to 26 s (bands at 1,066 k-points) on 16 vCPUs, summing to 1.9 min.", "BoltzTraP2, band interpolation and Boltzmann transport, 4 runs (10 atoms, 6 bands): from 3 s (433 irreducible k-points) to 9 s (1,066 irreducible k-points) on 4 vCPUs (AMD EPYC), summing to 20 s.", "Together these used 33 vCPU-minutes."]}}